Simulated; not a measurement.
{"formula": "YMgFe2O6", "space_group": "P1", "property": "magnetic ground state among collinear orders", "method": {"name": "r²SCAN+U (U = 2.5 eV on Fe)", "program": "dft", "known_error": "On oxides and halides with a U in our tests, it told rightly whether a magnet has a net moment or is an antiferromagnet in 158 of 184, missed measured ordered moments by 0.3 μB on average, and gave an order to 10 of 11 that really have none. Its competing phases and elements may have used any of our builds. Put on one zero, their energies agreed within 0.13 meV per atom in nine of ten, but about one magnetic run in fifty ended in another state."}, "notes": ["The moments are spins alone, and a site's is that within a sphere whose radius is about 0.4 of its atom's shortest bond.", "A label such as Fe2 counts that element's sites, in the structure's order.", "In our tests on oxides, the gap in r²SCAN with a U missed measured ones by 0.5 eV on average, and was about as often too wide as too narrow."], "caution": "Some of these results are doubtful; see the notes after them.", "structure": {"cell": {"a": 5.161, "b": 5.55, "c": 7.369, "alpha": 88.8, "beta": 89.18, "gamma": 89.66}, "sites": [["Y", "1a", 0, 0, 0], ["Y", "1a", 0.5004, 0.3354, 0.4952], ["Mg", "1a", 0.4691, 0.4755, 0.9808], ["Mg", "1a", 0.9699, 0.8554, 0.4657], ["Fe", "1a", 0.484, 0.9091, 0.2484], ["Fe", "1a", 0.4872, 0.8931, 0.7437], ["Fe", "1a", 0.9845, 0.4334, 0.2452], ["Fe", "1a", 0.9886, 0.4416, 0.7528], ["O", "1a", 0.085, 0.4747, 0.5125], ["O", "1a", 0.1619, 0.7434, 0.2073], ["O", "1a", 0.1937, 0.7209, 0.8239], ["O", "1a", 0.2724, 0.2394, 0.8069], ["O", "1a", 0.3014, 0.246, 0.1893], ["O", "1a", 0.3493, 0.9484, 0.5106], ["O", "1a", 0.5877, 0.8663, 0.9908], ["O", "1a", 0.6677, 0.5765, 0.7044], ["O", "1a", 0.6819, 0.6269, 0.3197], ["O", "1a", 0.7794, 0.066, 0.6825], ["O", "1a", 0.794, 0.116, 0.3027], ["O", "1a", 0.8547, 0.3884, 0.9913]], "relaxed_in": "r²SCAN+U (U = 2.5 eV on Fe)", "starting_structure": "a guess, made by putting other elements into a known structure and scaling its cell"}, "values": {"magnetic_order": "ferrimagnetic", "kind_of_order_is_decided_in_this_method": true, "net_moment_μB_per_formula_unit": 0.0, "site_moments_μB": {"Fe2": 3.34, "Fe4": -3.3, "Fe1": 3.83, "Fe3": -3.87, "O6": 0.08, "O12": -0.07, "O1": -0.07, "O7": 0.07, "O5": -0.04, "O8": 0.06, "O3": -0.09}, "list_of_orders": [{"order": "parallel spins", "energy_meV_per_magnetic_atom": 0}, {"order": "spins opposed in half of the Fe–Fe pairs at 3.69 Å, none at 3.72 Å, none at 3.76 Å, half at 3.80 Å and all at 5.44 Å", "energy_meV_per_magnetic_atom": 0.3}, {"order": "spins opposed in none of the Fe–Fe pairs at 3.69 Å, all at 3.72 Å, all at 3.76 Å, none at 3.80 Å and none at 5.44 Å", "energy_meV_per_magnetic_atom": 1.7}, {"order": "spins opposed in half of the Fe–Fe pairs at 3.69 Å, none at 3.72 Å, none at 3.76 Å, half at 3.80 Å and none at 5.44 Å", "energy_meV_per_magnetic_atom": 3.6}, {"order": "the ground state's order (spins opposed in all of the Fe–Fe pairs at 3.69 Å, none at 3.72 Å, none at 3.76 Å, all at 3.80 Å and none at 5.44 Å)", "energy_meV_per_magnetic_atom": 18.4}, {"order": "spins opposed in all of the Fe–Fe pairs at 3.69 Å, all at 3.72 Å, all at 3.76 Å, all at 3.80 Å and none at 5.44 Å", "energy_meV_per_magnetic_atom": 94}]}, "ground_state": {"method": "r²SCAN+U", "program": "dft", "energy_above_hull_meV_per_atom": 83}, "notes_on_the_results": {"notes": ["By their coarse meshes of k-points, the list's energies can be several meV off.", "The crystal's relaxation began in space group Pmn2_1 with 20 atoms in the primitive cell, and didn't keep that symmetry.", "Its opposed Fe moments are equal, as in an antiferromagnet, and it counts as ferrimagnetic only because no symmetry relates their sites. Spins are opposed in all of the Fe2–Fe4 pairs at 3.60 Å and in none of the Fe3–Fe4 pairs at 3.63 Å. The pairs that O bridges at over 140° are Fe–O–Fe at 3.68 to 4.01 Å (140 to 147°), all opposed; and Fe–O–Fe at 3.72 Å (147°) and 3.74 Å (147°), all parallel.", "This is the lowest state found from 15 collinear starts. The list's distances and energies, per Fe, are from rougher runs with fewer k-points, on the structure relaxed from parallel spins. With the two compared states relaxed and with the full k-points, this state lies 42 meV per Fe below parallel spins. The list leaves out further states, from +5.4 up.", "This order ends lower than in the list, after a relaxation that strains the crystal by up to 2.5% and shifts atoms by up to 0.28 Å.", "This order would keep the crystal's symmetry, but gains by a distortion that changes it, to which another order led.", "The electrons with a U may settle in several states, and this is the lowest that a search found in this cell."]}}